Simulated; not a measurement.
{"formula": "ScRu3Ga2", "space_group": "Cmmm", "property": "relaxed structure and formation energy", "method": {"name": "r²SCAN", "program": "dft", "known_error": "On alloys and other crystals with few anions or none in our tests, it missed measured formation enthalpies by 0.05 eV per atom and volumes by 1.5% on average. Its competing phases and elements may have used any of our builds. Put on one zero, their energies agreed within 0.13 meV per atom in nine of ten, but about one magnetic run in fifty ended in another state."}, "notes": ["A learned potential took the relaxation's first steps, and DFT finished it. No distortion of lower symmetry was looked for, except any that an order of spins or orbitals brings, so the crystal may be unstable against one.", "The hull is built from a list of measured and predicted phases of these elements, in the same method. Most of those were relaxed by a learned potential and then loosely by DFT, which in a few left the potential's cell as it was.", "In our tests the cohesive energies of 22 transition metals missed by 0.4 eV per atom on average, and a compound carries its elements' errors in proportion.", "The states at the Fermi level are averaged over about 0.1 eV.", "A label such as Ru1 counts that element's sites, in the structure's order.", "The formation energy is relative to hcp Sc (ferromagnetic in r²SCAN, unlike the real metal; the moments lower that metal by about 40 meV per Sc atom), hcp Ru and α-Ga.", "The calculation leaves out spin–orbit coupling, which is strong on Ru, and can change or remove the moments, and with them the order and any gap."], "caution": "Some of these results are doubtful; see the notes after them.", "values": {"formation_energy_eV_per_atom": -0.481, "energy_above_hull_meV_per_atom": 7, "cohesive_energy_eV_per_atom": 5.25, "band_gap_eV": 0.0, "states_at_fermi_level_per_eV_per_atom": 0.7, "unenhanced_sommerfeld_coefficient_mJ_per_K2_per_mol_of_atoms": 1.65, "density_g_per_cm3": 9.35, "volume_Å3_per_atom": 14.43, "magnetic_order": "ferromagnetic", "kind_of_order_is_decided_in_this_method": false, "net_moment_μB_per_formula_unit": 0.74, "dimensions_of_bonding": 3, "is_polar": false, "nearest_neighbours_Å": {"Ru–Ga": 2.57, "Sc–Ru": 2.65}, "neighbours": {"Sc": "8 Ru (4 at 2.65 and 4 at 2.82 Å), 4 Ga at 2.96 Å and 2 Sc at 3.13 Å", "Ru1": "4 Ga at 2.57 Å, 4 Sc at 2.65 Å and 6 Ru (2 at 3.13 and 4 at 3.18 Å)", "Ru2": "6 Ga (2 at 2.59 and 4 at 2.67 Å), 6 Ru (2 at 2.78, 2 at 3.13 and 2 at 3.18 Å) and 2 Sc at 2.82 Å", "Ga": "8 Ru (2 at 2.57, 2 at 2.59 and 4 at 2.67 Å) and 2 Sc at 2.96 Å"}, "shortest_distances_of_other_pairs_Å": {"Ga–Ga": 3.13}, "lowest_mixture_of_other_formulas": [{"formula": "ScRu6Ga5", "space_group": "Immm", "share_of_atoms": 0.5, "formation_energy_eV_per_atom": -0.425, "structure_is_by_analogy": true}, {"formula": "ScRu2Ga", "space_group": "P4/mmm", "share_of_atoms": 0.5, "formation_energy_eV_per_atom": -0.513, "structure_is_from": "OQMD"}], "energy_above_that_mixture_meV_per_atom": -12}, "structure": {"cell": {"a": 4.29, "b": 12.914, "c": 3.126}, "sites": [["Sc", "2a", 0, 0, 0], ["Ru", "2c", 0.5, 0, 0.5], ["Ru", "4j", 0, 0.1814, 0.5], ["Ga", "4i", 0, 0.3418, 0]], "relaxed_in": "r²SCAN", "before_relaxation": {"source": "a calculated one from the Alexandria database", "space_group": "Cmmm", "cell": {"a": 4.324, "b": 13.061, "c": 3.144}, "sites": [["Sc", "2a", 0, 0, 0], ["Ru", "2c", 0.5, 0, 0.5], ["Ru", "4j", 0, 0.1808, 0.5], ["Ga", "4i", 0, 0.3417, 0]]}}, "notes_on_the_results": {"notes": ["The crystal lies 7 meV per atom above another structure of this formula, one built by analogy with a form of HfRu₃Ga₂, in space group P-3m1. That structure has a formation energy of −0.488 eV per atom and 14.3 Å³ per atom, and is listed with 6 atoms in its primitive cell. On its own mesh of k-points, that structure's gap is zero in r²SCAN.", "The relaxed crystal is itself among the listed phases, one from Alexandria.", "The magnetic order is undecided, since the lowest states are too close to rank with confidence. DFT often gives a metal weak moments that the real one lacks, so this one's may not be real."]}, "run_times": {"relaxation_and_ground_state": ["The learned potential PET-MAD, first guess at the structure, which DFT may not use (6 atoms): 12 s on 4 vCPUs (AMD EPYC).", "r²SCAN single point, 7 runs: from 4 s (6 atoms, 96 k-points, spin-polarised) to 71 s (12 atoms, 480 k-points, spin-polarised) on 4 vCPUs, summing to 3.0 min.", "r²SCAN relaxation (6 atoms, 432 k-points, spin-polarised, 4 steps): 13 s on 4 vCPUs (Intel Xeon 6975P-C).", "r²SCAN relaxation (12 atoms, 480 k-points, spin-polarised, 4 steps): 4 s on one H100 GPU.", "r²SCAN single point, 9 runs (spin-polarised, light settings): from 64 s (12 atoms, 192 k-points) to 2.9 min (6 atoms, 384 k-points) on 4 vCPUs (Intel Xeon), summing to 15 min.", "r²SCAN single point with band energies (6 atoms, 960 k-points, bands at 406 k-points, spin-polarised): 61 s on 4 vCPUs (Intel Xeon Platinum 8488C).", "Together these used 79 vCPU-minutes and 4 s of an H100."]}}